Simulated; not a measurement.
{"formula": "Y2Pd3GaGe4", "space_group": "P-4m2", "property": "electric field gradients and quadrupole couplings", "method": {"name": "r²SCAN", "program": "our DFT code", "known_error": "In our tests on 74 crystals, 83 quadrupole couplings of various elements lay typically 10% from the measured ones, and within 25% four times in five, though small ones can be far off."}, "notes": ["The gradients are for atoms at rest. Vzz is the tensor's principal value of largest size. A coupling is the size of eQVzz/h, for the isotope's tabulated quadrupole moment Q (Stone, IAEA, INDC(NDS)-0833, 2021). A site's number counts its element's sites in the structure's order."], "caution": "Some of these results are doubtful; see the notes after them.", "values": {"sites": {"Y": {"Vzz_1e21_V_per_m2": 5.24, "asymmetry": 0.06}, "Pd1": {"Vzz_1e21_V_per_m2": -3.91, "asymmetry": 0.0, "isotope": "105Pd", "quadrupole_coupling_size_MHz": 62.4, "highest_NQR_line_MHz": 18.7}, "Pd2": {"Vzz_1e21_V_per_m2": -5.56, "asymmetry": 0.23, "isotope": "105Pd", "quadrupole_coupling_size_MHz": 88.7, "highest_NQR_line_MHz": 26.3}, "Ga": {"Vzz_1e21_V_per_m2": -2.96, "asymmetry": 0.0, "Vzz_axis": "along c", "isotope": "69Ga", "quadrupole_coupling_size_MHz": 12.2, "highest_NQR_line_MHz": 6.12}, "Ge1": {"Vzz_1e21_V_per_m2": -9.07, "asymmetry": 0.0, "isotope": "73Ge", "quadrupole_coupling_size_MHz": 43.0, "highest_NQR_line_MHz": 7.16}, "Ge2": {"Vzz_1e21_V_per_m2": -9.46, "asymmetry": 0.0, "isotope": "73Ge", "quadrupole_coupling_size_MHz": 44.8, "highest_NQR_line_MHz": 7.47}, "Ge3": {"Vzz_1e21_V_per_m2": 3.81, "asymmetry": 0.2, "isotope": "73Ge", "quadrupole_coupling_size_MHz": 18.1, "highest_NQR_line_MHz": 3.0}}}, "structure": {"cell": {"a": 4.046, "c": 11.169}, "sites": [["Y", "2g", 0, 0.5, 0.2459], ["Pd", "1a", 0, 0, 0], ["Pd", "2g", 0, 0.5, 0.6404], ["Ga", "1b", 0.5, 0.5, 0], ["Ge", "1c", 0.5, 0.5, 0.5], ["Ge", "1d", 0, 0, 0.5], ["Ge", "2g", 0, 0.5, 0.8573]], "relaxed_in": "r²SCAN", "starting_structure": "a calculated one from the Alexandria database"}, "ground_state": {"method": "r²SCAN", "program": "our DFT code", "energy_above_hull_meV_per_atom": 41, "magnetic_order": "none"}, "notes_on_the_results": {"notes": ["By Löwdin's projections, Ga's p orbital along the axis of Vzz holds 0.78 electrons, and the two across it 0.73 each on average. These counts move charge from anions to cations, so they compare only between sites with like neighbours, and to about 0.03 electron. In our tests an imbalance of under 0.2 electron followed the gradient poorly.", "The gradient at Pd1 and Pd2 is what is left of large parts that cancel. In our repeats of gradients over 0.3 × 10²¹ V/m² that passed our other checks, our DFT code's and VASP's sizes differed by over a quarter at 3 of 36 sites of Pd and 12 of 55 of Pt.", "At Y, Pd1, Pd2, Ge1, Ge2 and Ge3, a coarser mesh of k-points may change the gradient by up to a quarter, or by 0.04 × 10²¹ V/m² where it is small."]}, "run_times": {"this_property": ["Our DFT code, r²SCAN single point with electric field gradients (10 atoms, 2,250 k-points): 35 s on 16 vCPUs (Intel Xeon).", "Our DFT code, r²SCAN single point with electric field gradients (10 atoms, 968 k-points): 45 s on 4 vCPUs (AMD EPYC).", "Our DFT code, r²SCAN single point (10 atoms, 486 k-points): 39 s on 4 vCPUs (AMD EPYC).", "Together these used 15 vCPU-minutes."]}}